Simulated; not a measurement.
{"formula": "NaY(PO4)F", "space_group": "C2/m", "property": "point defect", "of": {"defect": "Mg on Y's site"}, "method": {"name": "HSE06 supercell at one k-point, with the atoms held where r²SCAN left them after a search in PBEsol, and corrected for its size", "program": "VASP 6.6.1, with our DFT code for the band gap and the permittivities, and pydefect 0.10.1 for the correction", "known_error": "Only two deep acceptors' levels were checked, which were 0.06 and 0.13 eV deeper than measured; it binds localised holes less deeply than our study in r²SCAN, by up to 2 eV in the widest gaps."}, "notes": ["Charges from +1 to −1 were calculated, in a supercell of 64 atoms whose images lie 9.5 Å apart. There, at one mean-value k-point, away from Γ, VASP relaxed nine defect structures with PBEsol, and then, with r²SCAN, the best at each charge that the defect held. A relaxation stops, often at its first step in the second functional, once it is predicted to gain under 4 meV more in the first or 8 meV in the second, and that gain is counted. One that runs out of steps may have up to 50 meV left. The size correction (after Kumagai and Oba) uses a static permittivity of 8.4 to 12.1 by axis.", "Only the nearest neighbours are listed, so longer bonds may be left out.", "The remaining notes are on the crystal's structure and ground state.", "The gap in r²SCAN is typically 20 to 30% too narrow, by our tests."], "caution": "Some of these results are doubtful; see the notes after them.", "values": {"host_band_gap_eV": 7.52, "stable_charges": [0, -1], "further_charges_may_be_stable": true, "transition_levels": [{"charges": "0/-1", "above_valence_band_eV": 0.88, "below_conduction_band_eV": 6.64}]}, "structure": {"cell": {"a": 8.916, "b": 6.936, "c": 6.472, "beta": 105.99}, "sites": [["Na", "4g", 0, 0.205, 0], ["Y", "4i", 0.2172, 0, 0.6175], ["P", "4i", 0.346, 0, 0.2233], ["O", "4i", 0.2411, 0, 0.992], ["O", "4i", 0.4821, 0, 0.7744], ["O", "8j", 0.1938, 0.3243, 0.6544], ["F", "4i", 0.0192, 0, 0.3096]], "relaxed_in": "r²SCAN", "starting_structure": "a calculated one from the Materials Project"}, "ground_state": {"method": "r²SCAN", "program": "our DFT code", "energy_above_hull_meV_per_atom": 2, "magnetic_order": "none"}, "notes_on_the_results": {"notes": ["VASP then ran HSE06 on two of the defect's structures and on the perfect cell, with the atoms held. Those are the states that were stable in r²SCAN or might become so, and the hybrid hasn't tested any other charge. The valence-band top is the perfect cell's highest level, moved by r²SCAN's step from its k-point to the true top, and the gap of 7.5 eV is HSE06's by our DFT code.", "As the Fermi level rises through the gap, the defect's charge goes from 0 to −1. (0/−1) lies 0.88 eV above the valence-band top and 6.64 eV below the conduction-band bottom. No positive state was found to be stable in the gap (but no starting structure put a second hole into the first one's distortion).", "Counting from the valence-band top, the study from r²SCAN's energies, in the same gap, has (0/−1) at 1.85 eV. That study's energy at a charge of 0 isn't plain r²SCAN's, whose self-interaction tends to spread a carrier. The trapped hole's energy is taken from its orbital, as calculated in the same structure without that carrier.", "At a charge of −1, it has 2 F at 2.05 to 2.15 Å and 4 O at 2.16 to 2.42 Å, where Y had 2 F at 2.28 Å and 6 O at 2.28 to 2.45 Å (of which 2 O are now 2.73 Å away). At a charge of 0, with one unpaired electron and 66% of the atoms' spin on one O, it has 2 F at 1.95 to 2.03 Å and 3 O at 2.16 to 2.18 Å, where Y had 2 F at 2.28 Å and 6 O at 2.28 to 2.45 Å (of which 3 O are now 2.83 to 2.87 Å away), and lies 0.5 Å off the site.", "With self-interaction taken out, the study in r²SCAN traps a hole 1.85 eV from the valence-band top, at a charge of 0. Methods can differ by half an eV or more on such a carrier, even on one structure.", "HSE06 often makes so wide a gap too narrow, by a few tenths of an eV or, in the widest, by over 2 eV, so levels may lie further from one edge or both than is given, and one just inside the true gap may be missed."]}, "run_times": {"this_property": ["Our DFT code, r²SCAN single point (16 atoms, 48 k-points): 9 s on 4 vCPUs (Intel Xeon).", "Our DFT code, HSE06 single point with band energies (16 atoms, 30 k-points, bands at 2 k-points): 37 s on 16 vCPUs (Intel Xeon).", "Our DFT code, r²SCAN single point with band energies (16 atoms, 100 k-points, bands at 4 k-points): 13 s on 4 vCPUs (Intel Xeon).", "Our DFT code, r²SCAN DFPT Γ-point phonons, permittivity and Born charges with their ground state (16 atoms, 48 k-points, further k-points of its own for the field's response): 28 s on 16 vCPUs (AMD EPYC).", "pydefect, finite-size charge corrections, 18 runs: 2 to 4 s each on 4 vCPUs (Intel Xeon), summing to 39 s.", "Its runs, timed or not, include those on the perfect crystal, and the semilocal search for the defect's structures."]}}